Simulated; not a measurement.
{"formula": "In2TeSe", "space_group": "P-6m2", "property": "dielectric response", "method": {"name": "r²SCAN perturbation theory for the field, and r²SCAN+rVV10 finite displacements for the vibrations, at 0 K", "program": "dft", "known_error": "In our tests against measurements, in r²SCAN, electronic permittivities of main-group and closed-shell compounds were typically 4% too high (65 crystals), and static ones under 20 were 4% off (85, mostly measured at room temperature)."}, "notes": ["In our tests on crystals that have gaps under 1.5 eV and no Pb or Bi, the electronic permittivity was up to 40% off.", "The indices and the reflectance, at normal incidence, hold well below the gap and above the vibrations, and the polarisability is by Clausius and Mossotti's relation. A single permittivity is a mean over directions, and the single index and the reflectance follow from the mean electronic permittivity. The principal indices are listed lowest first, and the birefringence is their spread.", "Tensors have x along a and y in the plane of a and b, and a Born tensor is that of the atom at its site's listed position, with a row for each direction of the field. An element's sites are numbered in the structure's order.", "The listed frequencies are harmonic, at Γ and transverse, with each degenerate set given once. Stability away from Γ wasn't calculated.", "The static permittivity is for a cell that keeps its shape, so it leaves out any part from a piezoelectric strain.", "The values leave out spin–orbit coupling."], "caution": "Some of these results are doubtful; see the notes after them.", "structure": {"cell": {"a": 4.169, "c": 17.249}, "sites": [["In", "2g", 0, 0, 0.0803], ["In", "2h", "1/3", "2/3", 0.419], ["Te", "2i", "2/3", "1/3", 0.1647], ["Se", "2g", 0, 0, 0.3504]], "relaxed_in": "r²SCAN+rVV10", "starting_structure": "a calculated one, made by putting other elements into a structure from the Materials Project or the Crystallography Open Database and relaxing it with the learned potential PET-OMat"}, "values": {"static_permittivity": 10.8, "electronic_permittivity": 8.44, "ionic_permittivity": 2.41, "refractive_index": 2.9, "principal_refractive_indices": [2.888, 2.888, 2.938], "birefringence": 0.05, "reflectance_below_the_gap": 0.238, "electronic_polarisability_Å3_per_formula_unit": 22.1, "static_permittivity_tensor": [[11.6, 0, 0], [0, 11.6, 0], [0, 0, 9.29]], "electronic_permittivity_tensor": [[8.34, 0, 0], [0, 8.34, 0], [0, 0, 8.63]], "born_charges_e": [{"site": "In1", "mean": 1.82, "tensor": [[2.22, 0, 0], [0, 2.22, 0], [0, 0, 1.03]]}, {"site": "In2", "mean": 2.09, "tensor": [[2.53, 0, 0], [0, 2.53, 0], [0, 0, 1.19]]}, {"site": "Te", "mean": -1.87, "tensor": [[-2.24, 0, 0], [0, -2.24, 0], [0, 0, -1.14]]}, {"site": "Se", "mean": -2.04, "tensor": [[-2.51, 0, 0], [0, -2.51, 0], [0, 0, -1.08]]}], "infrared_active_frequencies_cm-1": [18, 30, 149, 168, 169, 179], "permittivity_that_each_adds": [0.02, 0.02, 1.02, 1.14, 0.16, 0.04], "other_optical_frequencies_cm-1": [33, 38, 91, 107, 145, 164, 213, 215], "highest_polar_longitudinal_frequency_cm-1": 191}, "ground_state": {"method": "r²SCAN+rVV10", "program": "dft", "energy_above_hull_meV_per_atom": 19, "magnetic_order": "none"}, "notes_on_the_results": {"notes": ["The least direct gap is only 0.40 eV in r²SCAN, whose gaps are usually too narrow, so the electronic permittivity and the figures that follow from it may be too large. In our tests r²SCAN's ε∞ was 7% above measurement in GaAs, but 29% in Cu₂O, whose band edge has d states.", "Of the 2.41 that the ions add to the mean permittivity, 1.14 comes from the vibration at 168 cm⁻¹ (kinetic energy 60% Se and 40% In) and 1.02 from that at 149 cm⁻¹ (52% In and 48% Te). The polar vibrations' mean frequency, weighted by what each adds and taken over inverse squares, is 159 cm⁻¹. That leaves out those under 149 cm⁻¹, which together add only 0.04.", "The lowest optical vibration's kinetic energy is 55% In, 23% Te and 22% Se, and the highest one's 84% In and 16% Te.", "The lowest frequency is too near zero to tell whether the crystal would distort, since for such a vibration a real one under 20 cm⁻¹ can't be told from an imaginary one.", "The remaining notes are on the crystal's structure and ground state.", "In r²SCAN+rVV10, a gap as narrow as this crystal's is often half the real one, or less."]}, "run_times": {"this_property": ["r²SCAN+rVV10 finite-difference Γ-point phonons with their ground state (8 atoms, 243 k-points): 61 s on 16 vCPUs (AMD EPYC).", "r²SCAN DFPT permittivity and Born charges with their ground state (8 atoms, 243 k-points, further k-points of its own for the field's response): 10 min on 4 vCPUs (AMD EPYC 7R43).", "Together these used 57 vCPU-minutes."]}}